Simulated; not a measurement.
{"molecule": "NF2", "what": "The cross section and rate for the ionisation of nitrogen difluoride by electrons, with its polarisability, in the gas", "formula": "F2N", "about": "Each species is calculated as one molecule in vacuum, in its lowest form found. Molecules are chosen to fill series, and some have never been made.", "series": ["The ions of MF2, in the gas", "The ions of NFX, in the gas", "The ions of NX2, in the gas", "The ions of NH₂₋ₙFₙ, in the gas", "The ions of NFₙ, in the gas", "The ions of NF₂₋ₙClₙ, in the gas", "The ions of NF₂₋ₙBrₙ, in the gas"], "method": {"structure": "The lowest form found of the neutral, a doublet, from starts that the learned potential OrbMol-v2 proposed. It was relaxed in ωB97X-D3(BJ), in PySCF.", "cross_section": "The binary-encounter-Bethe (BEB) model of Kim and Rudd (Phys. Rev. A 50, 3954), a formula with no fitted constant, on the binding and kinetic energies of Hartree–Fock orbitals from PySCF 2.15.1. Those are in def2-TZVP. The level with the largest share (99%) of the orbital that ωB97X-D3(BJ)'s ion lacks is moved to ωB97M-V's vertical ionisation energy, as is any that lies above that, and the others keep Hartree–Fock's energies, which are often too deep. The rates depend strongly on those levels, so they're rougher than the peak. It's the total over all the ions that a collision gives, but leaves out excitation followed by autoionisation. Orbitals of like energies are listed together.", "on_G₀W₀'s_levels": "The same sum, on ωB97X-D3(BJ)'s orbitals in that basis, with their binding energies from PySCF's G₀W₀ (density-fitted, by analytic continuation), and with no level moved. Each estimates a band of the photoelectron spectrum, without spin–orbit coupling, though beyond about 20 eV a real band often breaks up into satellites. Levels that DFT puts deeper than 40 eV only keep DFT's energies, and are marked so. A level's make-up is Löwdin's, in the free atoms' orbitals. Each spin has levels of its own, which only roughly stand for the ion's multiplets.", "dipole_and_polarisability": "ωB97M-V without its VV10 term, in PySCF, with all electrons in x2c-TZVPPall and diffuse functions. The polarisability is the electronic part alone, from the dipole in small static fields."}, "checks_against_measurements": ["On 13 measured peak cross sections of main-group molecules (etchants, CO2 and halides of Si, Ga, Ge and Sn), BEB on Hartree–Fock's levels is off by a mean of 1.54 Å² (20.6%), and it misses the limits that were set beforehand (20% in values, 50% in their differences, and 85% of those with the right sign). Its mean signed error is -9.8%, and its largest is 3.71 Å². Its differences between related molecules are 38% off, and 10 of the 11 that are clearly not zero have the right sign. On those 13, BEB on G₀W₀'s levels is off by 22.7%, and misses the limits too. On 7 more (alcohols, oxides of nitrogen and C2H2), which are too few to judge, the two are off by 12.5% and 20.6%, or 16.1% and 19.5% with a rough value for SiMe4.", "The rates, and the cross sections away from the peak, aren't checked.", "On 240 measured photoelectron bands up to 20 eV, of 50 small closed-shell molecules with no metal (matched in order), G₀W₀ is off by a mean of 0.24 eV (1.6%) and at most 1.0 eV, which passes the limit of 3% that was set beforehand. On 58 measured first bands of closed shells, many with heavy atoms, G₀W₀ is off by a mean of 0.15 eV (1.3%) and at most 0.5 eV, which passes the limit of 3% that was set beforehand. Radicals' aren't checked.", "On 16 measured polarisabilities (of hydrides, halides, three metallocenes and OsO4), ωB97M-V is off by a mean of 0.31 Å³ (3.6%), which passes the limit of 6% that was set beforehand, as do its trends. It had no case like this one, so this counts as unchecked."], "vertical_ionisation_energy_eV": {"ωB97M-V": 12.02, "PBE0-D3(BJ)": 12.24, "r²SCAN-D4": 12.02, "B2GP-PLYP-D3(BJ)": 12.14, "CCSD(T)": 11.95}, "Hartree–Fock_orbitals_[binding_eV,kinetic_eV,electrons]": [[14.8, 82.5, 1, "moved to the ionisation energy"], [15.7, 75.3, 1], [16.5, 79.4, 1], [18.4, 92.5, 3], [19.9, 91.2, 1], [20.3, 76.8, 1], [21.9, 76.1, 3], [22.2, 78.6, 1], [23.1, 68.1, 1], [28.3, 83.8, 1], [30.7, 87.8, 1], [44.8, 106.9, 2], [47.6, 92.2, 2], [430.1, 602.6, 2], [717.8, 1013.4, 4]], "BEB_cross_section_Å²": {"15 eV": 0.069, "20 eV": 0.311, "30 eV": 1.26, "50 eV": 2.52, "70 eV": 3.12, "100 eV": 3.44, "200 eV": 3.26, "500 eV": 2.2, "1000 eV": 1.42}, "its_peak": {"eV": 122, "Å²": 3.49}, "BEB_rate_coefficient_for_Maxwellian_electrons_m³_per_s": {"kT = 2 eV": {"value": 1.1e-17, "with_the_methods'_highest_and_lowest_ionisation_energies": [9.6e-18, 1.1e-17]}, "kT = 3 eV": {"value": 1.4e-16, "with_the_methods'_highest_and_lowest_ionisation_energies": [1.3e-16, 1.4e-16]}, "kT = 5 eV": {"value": 1.5e-15, "with_the_methods'_highest_and_lowest_ionisation_energies": [1.4e-15, 1.5e-15]}, "kT = 10 eV": {"value": 1.2e-14, "with_the_methods'_highest_and_lowest_ionisation_energies": [1.2e-14, 1.2e-14]}}, "on_G₀W₀'s_levels": {"G₀W₀_levels_[binding_eV,kinetic_eV,electrons,make-up]": [[12.2, 81.3, 1, "62% N 2p, 36% F 2p"], [14.6, 80.8, 1, "47% F 2p, 27% N 2p"], [15.2, 83.7, 1, "55% F 2p, 23% N 2p"], [16.4, 94.1, 3, "100% F 2p"], [17.4, 92.0, 1, "100% F 2p"], [18.5, 72.7, 1, "79% F 2p, 21% N 2p"], [19.4, 71.7, 2, "70% F 2p, 21% N 2p"], [19.9, 68.5, 1, "64% F 2p, 35% N 2p"], [20.9, 82.3, 2, "72% F 2p"], [25.7, 89.4, 1, "41% F 2p, 35% N 2s"], [27.0, 91.4, 1, "39% N 2s, 35% F 2p"], [39.4, 107.6, 2, "85% F 2s"], [40.2, 91.1, 2, "68% F 2s", "DFT's"], [397.9, 601.7, 2, "100% N 1s", "DFT's"], [675.9, 1012.8, 4, "100% F 1s", "DFT's"]], "BEB_cross_section_Å²": {"15 eV": 0.0693, "20 eV": 0.474, "30 eV": 1.66, "50 eV": 3.07, "70 eV": 3.69, "100 eV": 4.01, "200 eV": 3.72, "500 eV": 2.49, "1000 eV": 1.59}, "its_peak": {"eV": 116, "Å²": 4.03}, "BEB_rate_coefficient_for_Maxwellian_electrons_m³_per_s": {"kT = 2 eV": 1.3e-17, "kT = 3 eV": 1.8e-16, "kT = 5 eV": 2e-15, "kT = 10 eV": 1.6e-14}, "agreement": "Its first level, at 12.21 eV, is 2% above ωB97M-V's vertical ionisation energy. Its peak is 16% above that on Hartree–Fock's levels, and its rate at kT = 3 eV is 34% above theirs."}, "in_ωB97M-V": {"dipole_moment_D": 0.08, "mean_polarisability_Å³": 2.2}, "atoms_in_ωB97X-D3(BJ)_Å": "N 0.000 0.000 0.000; F -0.205 0.312 1.289; F 1.041 -0.846 0.045", "run_times": ["ωB97X-D3(BJ) relaxations of a neutral species, with its vibrations, and its single points in four functionals and with spin–orbit coupling, and its ions at that structure, its Hartree–Fock orbitals and its dipole in small fields, in PySCF (3 atoms): 66 s on 4 vCPUs (AMD EPYC).", "ωB97X-D3(BJ) single points of a neutral and its cation, with the neutral's Hartree–Fock orbitals and G0W0 levels, in PySCF (3 atoms): 12 s on 4 vCPUs (AMD EPYC)."]}